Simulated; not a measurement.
{"formula": "FrGdHgSe3", "space_group": "Cmcm", "property": "Mössbauer parameters", "of": {"nucleus": "155Gd"}, "method": {"name": "r²SCAN+rVV10", "program": "dft", "known_error": "In our tests its isomer shifts missed 17 measured ones by 0.02 mm/s on average, of a range of 0.7."}, "notes": ["The parameters are for atoms at rest. Velocities are for the γ ray of 86.5 keV. The coupling is eQVzz, for the ground level's tabulated quadrupole moment Q of +1270 mb (Stone, IAEA, INDC(NDS)-0833, 2021).", "The isomer shift is against a source in SmPd₃, from the density at the nucleus by a straight line that is fitted to the measured shifts of 17 sites. Thirteen of those sites are in closely related silicides, and none is in an oxide. In our tests on three metals, Vzz was 0.4 to 1.6 times the measured one.", "Spin–orbit coupling is left out, which can move the gradients at and beside Gd and Hg. In our tests it moved some heavy elements' by next to nothing, and Bi's in Bi₂Se₃ by over half.", "The gradients are those of the magnetic state, whose order, uneven filling of the orbitals or slight distortion can give a site a gradient or an asymmetry that the structure's symmetry forbids.", "The remaining notes are on the crystal's structure and ground state.", "Nearly all the compounds of Fr from which the hull is built are copies of like elements' compounds, so a missing competing phase is likelier than usual.", "The gap in r²SCAN+rVV10 is typically 20 to 30% too narrow, by our tests.", "With spin–orbit coupling a gap in r²SCAN+rVV10 is usually too narrow, so it needn't be nearer the real one than the gap without.", "r²SCAN+rVV10 can choose the wrong magnetic order, or give one to a crystal that really has none."], "caution": "The crystal's structure or ground state is in some doubt; see the notes after the results.", "values": {"sites": {"Gd": {"isomer_shift_mm_per_s": 0.55, "quadrupole_coupling_mm_per_s": 3.1, "Vzz_1e21_V_per_m2": 7.05, "asymmetry": 0.19, "Vzz_axis": "at 33° to its shortest bond (to Se)"}}}, "structure": {"cell": {"a": 4.277, "b": 16.136, "c": 11.111}, "sites": [["Fr", "4c", 0, 0.257, 0.25], ["Gd", "4a", 0, 0, 0], ["Hg", "4c", 0, 0.548, 0.25], ["Se", "4c", 0, 0.9417, 0.25], ["Se", "8f", 0, 0.3793, 0.5414]], "relaxed_in": "r²SCAN+rVV10", "starting_structure": "a guess, made by putting other elements into another crystal's structure, with its cell estimated from like compounds, by learned potentials and a fit to DFT's volumes"}, "ground_state": {"method": "r²SCAN+rVV10", "program": "dft", "energy_above_hull_meV_per_atom": 0, "magnetic_order": "antiferromagnetic"}, "notes_on_the_results": {"notes": ["No hyperfine field is given, since in our tests at Eu and Gd its contact part was 3 to 8 times the whole measured field.", "The remaining notes are on the crystal's structure and ground state.", "The ground state's band edges weren't searched for again with spin–orbit coupling, so its gap with that may be too wide."]}, "run_times": {"this_property": ["r²SCAN+rVV10 single point with electric field gradients (24 atoms, 72 k-points, spin-polarised): 5.4 min on 16 vCPUs (Intel Xeon)."]}}